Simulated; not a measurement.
{"formula": "Ca3Au2Zn4", "space_group": "C2/m", "property": "orbital make-up of the electronic states", "method": {"name": "r²SCAN, with Löwdin's projections of the states", "program": "our DFT code", "known_error": "In our tests on 61 crystals, our DFT code and VASP agreed within 0.05 eV on a centre and 1 point on a share nine times in ten, but another choice of orbitals often changes a share by 10 to 60% of itself, and typically moves a centre by 0.1 eV, or by 0.3 for an early metal's d and 0.7 for a metal's p."}, "notes": ["Our DFT code projects the states on free atoms' orbitals, made orthogonal by Löwdin's method, and our own script averages over energy, so counts and shares are approximate.", "A shell's centre is the mean energy of the middle 80% of its filled states, over all its element's atoms, and its marks are the means around their 10% and 90% points. Its count includes its share of the bonds, so a formally empty shell has one too.", "In our tests against measurement (in arXiv:1505.05245 and arXiv:2007.11150), r²SCAN put the d states of Zn and Cd 1.6 to 3.2 eV too high.", "Energies are from the Fermi level, and states are counted down to −12 eV, or −17 for Zn 3d. A shell may have gaps between its marks, so its centre is a mean and needn't be a level. Weight in a distant band can pull a mark far out, and the centre too.", "Densities of states are of both spins, and are converged to about 5%, except beside narrow peaks and in dips. Those at the Fermi level are averaged over about 0.1 eV, so beside a steep edge they take in its tail.", "The empty d shell of Ca is projected on for the shares, and not for the counts.", "The d shell of Ca is wide enough to take in part of the neighbours' states, so its weight at the Fermi level can be too high.", "These states are calculated without spin–orbit coupling, which would split Au 5d."], "caution": "Some of these results are doubtful; see the notes after them.", "structure": {"cell": {"a": 10.831, "b": 4.472, "c": 8.575, "beta": 109.53}, "sites": [["Ca", "2a", 0, 0, 0], ["Ca", "4i", 0.327, 0, 0.339], ["Au", "4i", 0.3949, 0, 0.7288], ["Zn", "4i", 0.0447, 0, 0.3824], ["Zn", "4i", 0.2747, 0, 0.947]], "relaxed_in": "r²SCAN", "starting_structure": "a calculated one from the Alexandria database"}, "values": {"filled_shells": {"Au 5d": {"electrons_per_atom": 9.8, "centre_eV": -4.79, "lower_mark_eV": -5.8, "upper_mark_eV": -4.2}, "Zn 3d": {"electrons_per_atom": 10.0, "centre_eV": -7.45, "lower_mark_eV": -7.8, "upper_mark_eV": -7.0}}, "states_at_the_fermi_level_per_eV_per_atom": 0.55, "mean_states_per_eV_per_atom_in_ranges_from_the_fermi_level": {"−1.5 to 0 eV": 0.38, "−0.3 to 0 eV": 0.51, "0 to 0.3 eV": 0.56, "0 to 1.5 eV": 0.5}, "shares_at_the_fermi_level_percent": {"Ca 3d": 37, "Au 5d": 2, "the rest": 61}, "states_at_the_fermi_level_per_eV_per_atom_of_its_element": {"Ca 3d": 0.6, "Au 5d": 0.045, "Zn 3d": 0.005}}, "ground_state": {"method": "r²SCAN", "program": "our DFT code", "energy_above_hull_meV_per_atom": 30, "magnetic_order": "none"}, "notes_on_the_results": {"notes": ["Within 1.5 eV of the Fermi level the density of states, per eV and atom and averaged over about 0.1 eV, is highest (0.56) at +0.10 eV. Within 1.5 eV of the Fermi level it is lowest (0.25) at −1.30 eV.", "The rest of the states lies in shells that aren't named, such as most elements' outer s, or in no orbital, as between the atoms. At the Fermi level it is so large that the named shells are a poor description. Most metals' empty p shells aren't projected on, so their neighbours' counts and shares take in part of that weight."]}, "run_times": {"this_property": ["Our DFT code, r²SCAN single point with density of states, 2 runs (9 atoms, 405 k-points, 2,048-point k-mesh for the density of states): 35 to 43 s each on 16 vCPUs (AMD EPYC).", "Of these, the runs added for the analysis of the shells (methods run: r²SCAN) used 9.3 vCPU-minutes.", "Of these, the runs added for the analysis of the Fermi level (methods run: r²SCAN) used 11 vCPU-minutes.", "A calculation may also rest on runs that weren't added for it."]}}